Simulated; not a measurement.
{"formula": "Sr8La3Ru3O21", "space_group": "P1", "property": "electric field gradients and quadrupole couplings", "method": {"name": "r²SCAN", "program": "dft", "known_error": "In our tests on 74 crystals, none a known magnet or with a U, 83 quadrupole couplings lay typically 10% from the measured ones, but small ones can be far off, and in four salts with nearly degenerate d orbitals Fe's Mössbauer splittings were mostly 1.6 to 3 times too large."}, "notes": ["The gradients are for atoms at rest. Vzz is the tensor's principal value of largest size. A coupling is the size of eQVzz/h, for the isotope's tabulated quadrupole moment Q (Stone, IAEA, INDC(NDS)-0833, 2021). A site's number counts its element's sites in the structure's order.", "The gradients are those of the magnetic state, whose order, uneven filling of the orbitals or slight distortion can give a site a gradient or an asymmetry that the structure's symmetry forbids. Where it makes a site's atoms differ, the largest is given. An NQR line leaves out the hyperfine field of that order, which would split it.", "The remaining notes are on the crystal's structure and ground state.", "r²SCAN can choose the wrong magnetic order, or give one to a crystal that really has none."], "caution": "Some of these results are doubtful; see the notes after them.", "structure": {"cell": {"a": 5.739, "b": 6.909, "c": 14.63, "alpha": 98.82, "beta": 89.89, "gamma": 114.1}, "sites": [["Sr", "1a", 0, 0, 0], ["Sr", "1a", 0.0291, 0.0361, 0.7605], ["Sr", "1a", 0.3103, 0.5537, 0.9391], ["Sr", "1a", 0.3531, 0.6836, 0.4125], ["Sr", "1a", 0.4359, 0.8164, 0.1535], ["Sr", "1a", 0.6587, 0.3189, 0.3351], ["Sr", "1a", 0.7603, 0.4546, 0.7897], ["Sr", "1a", 0.9678, 0.8881, 0.2753], ["La", "1a", 0.1077, 0.1804, 0.53], ["La", "1a", 0.3784, 0.7146, 0.6678], ["La", "1a", 0.6818, 0.3557, 0.0803], ["Ru", "1a", 0.1737, 0.3471, 0.212], ["Ru", "1a", 0.5096, 0.0114, 0.876], ["Ru", "1a", 0.8579, 0.6735, 0.5395], ["O", "1a", 0.0595, 0.5632, 0.2541], ["O", "1a", 0.1786, 0.2811, 0.3377], ["O", "1a", 0.161, 0.3535, 0.6835], ["O", "1a", 0.1552, 0.793, 0.8584], ["O", "1a", 0.1498, 0.4174, 0.0858], ["O", "1a", 0.2196, 0.8768, 0.55], ["O", "1a", 0.2711, 0.1207, 0.1578], ["O", "1a", 0.4084, 0.2448, 0.9189], ["O", "1a", 0.4198, 0.9486, 0.3198], ["O", "1a", 0.5175, 0.9618, 0.003], ["O", "1a", 0.4913, 0.4914, 0.5267], ["O", "1a", 0.5293, 0.5397, 0.2328], ["O", "1a", 0.4882, 0.0677, 0.7512], ["O", "1a", 0.6169, 0.7759, 0.8262], ["O", "1a", 0.7742, 0.9148, 0.596], ["O", "1a", 0.743, 0.6756, 0.0554], ["O", "1a", 0.9014, 0.6497, 0.6629], ["O", "1a", 0.8241, 0.1417, 0.1902], ["O", "1a", 0.8701, 0.2293, 0.8944], ["O", "1a", 0.8361, 0.7684, 0.4259], ["O", "1a", 0.9345, 0.4409, 0.4906]], "relaxed_in": "r²SCAN", "starting_structure": "a calculated one from the Materials Project"}, "values": {"sites": {"Sr1": {"Vzz_1e21_V_per_m2": -8.87, "asymmetry": 0.09, "isotope": "87Sr", "quadrupole_coupling_size_MHz": 65.4, "highest_NQR_line_MHz": 10.9}, "Sr2": {"Vzz_1e21_V_per_m2": -5.97, "asymmetry": 0.56, "isotope": "87Sr", "quadrupole_coupling_size_MHz": 44.0, "highest_NQR_line_MHz": 7.15}, "Sr3": {"Vzz_1e21_V_per_m2": -11.8, "asymmetry": 0.43, "isotope": "87Sr", "quadrupole_coupling_size_MHz": 86.8, "highest_NQR_line_MHz": 14.3}, "Sr4": {"Vzz_1e21_V_per_m2": -9.38, "asymmetry": 0.27, "isotope": "87Sr", "quadrupole_coupling_size_MHz": 69.2, "highest_NQR_line_MHz": 11.5}, "Sr5": {"Vzz_1e21_V_per_m2": 10.0, "asymmetry": 0.19, "isotope": "87Sr", "quadrupole_coupling_size_MHz": 74.1, "highest_NQR_line_MHz": 12.3}, "Sr6": {"Vzz_1e21_V_per_m2": -5.95, "asymmetry": 0.53, "isotope": "87Sr", "quadrupole_coupling_size_MHz": 43.9, "highest_NQR_line_MHz": 7.15}, "Sr7": {"Vzz_1e21_V_per_m2": -13.0, "asymmetry": 0.35, "isotope": "87Sr", "quadrupole_coupling_size_MHz": 95.6, "highest_NQR_line_MHz": 15.8}, "Sr8": {"Vzz_1e21_V_per_m2": -8.02, "asymmetry": 0.72, "isotope": "87Sr", "quadrupole_coupling_size_MHz": 59.2, "highest_NQR_line_MHz": 9.44}, "La1": {"Vzz_1e21_V_per_m2": -21.3, "asymmetry": 0.27, "Vzz_axis": "at 82° to its shortest bond (to O)", "isotope": "139La", "quadrupole_coupling_size_MHz": 106, "highest_NQR_line_MHz": 22.6}, "La2": {"Vzz_1e21_V_per_m2": -23.4, "asymmetry": 0.19, "Vzz_axis": "towards a neighbouring O", "isotope": "139La", "quadrupole_coupling_size_MHz": 117, "highest_NQR_line_MHz": 24.9}, "La3": {"Vzz_1e21_V_per_m2": -23.6, "asymmetry": 0.3, "Vzz_axis": "towards a neighbouring O", "isotope": "139La", "quadrupole_coupling_size_MHz": 117, "highest_NQR_line_MHz": 24.9}, "Ru1": {"Vzz_1e21_V_per_m2": -4.22, "asymmetry": 0.18, "isotope": "101Ru", "quadrupole_coupling_size_MHz": 46.9, "highest_NQR_line_MHz": 14.0}, "Ru2": {"Vzz_1e21_V_per_m2": -3.61, "asymmetry": 0.71, "isotope": "101Ru", "quadrupole_coupling_size_MHz": 40.2, "highest_NQR_line_MHz": 11.2}, "Ru3": {"Vzz_1e21_V_per_m2": -10.3, "asymmetry": 0.36, "isotope": "101Ru", "quadrupole_coupling_size_MHz": 115, "highest_NQR_line_MHz": 33.6}, "O1": {"Vzz_1e21_V_per_m2": -5.88, "asymmetry": 0.59, "isotope": "17O", "quadrupole_coupling_size_MHz": 3.64, "highest_NQR_line_MHz": 1.03}, "O2": {"Vzz_1e21_V_per_m2": 7.09, "asymmetry": 0.33, "isotope": "17O", "quadrupole_coupling_size_MHz": 4.39, "highest_NQR_line_MHz": 1.29}, "O3": {"Vzz_1e21_V_per_m2": -3.19, "asymmetry": 0.61, "isotope": "17O", "quadrupole_coupling_size_MHz": 1.98, "highest_NQR_line_MHz": 0.558}, "O4": {"Vzz_1e21_V_per_m2": 6.22, "asymmetry": 0.21, "isotope": "17O", "quadrupole_coupling_size_MHz": 3.85, "highest_NQR_line_MHz": 1.14}, "O5": {"Vzz_1e21_V_per_m2": 6.47, "asymmetry": 0.2, "isotope": "17O", "quadrupole_coupling_size_MHz": 4.01, "highest_NQR_line_MHz": 1.19}, "O6": {"Vzz_1e21_V_per_m2": 6.73, "asymmetry": 0.51, "isotope": "17O", "quadrupole_coupling_size_MHz": 4.16, "highest_NQR_line_MHz": 1.19}, "O7": {"Vzz_1e21_V_per_m2": 4.58, "asymmetry": 0.28, "isotope": "17O", "quadrupole_coupling_size_MHz": 2.83, "highest_NQR_line_MHz": 0.837}, "O8": {"Vzz_1e21_V_per_m2": 5.51, "asymmetry": 0.15, "isotope": "17O", "quadrupole_coupling_size_MHz": 3.41, "highest_NQR_line_MHz": 1.02}, "O9": {"Vzz_1e21_V_per_m2": 6.36, "asymmetry": 0.41, "isotope": "17O", "quadrupole_coupling_size_MHz": 3.94, "highest_NQR_line_MHz": 1.14}, "O10": {"Vzz_1e21_V_per_m2": 4.72, "asymmetry": 0.08, "isotope": "17O", "quadrupole_coupling_size_MHz": 2.92, "highest_NQR_line_MHz": 0.876}, "O11": {"Vzz_1e21_V_per_m2": 5.33, "asymmetry": 0.32, "isotope": "17O", "quadrupole_coupling_size_MHz": 3.3, "highest_NQR_line_MHz": 0.971}, "O12": {"Vzz_1e21_V_per_m2": 4.17, "asymmetry": 0.99, "isotope": "17O", "quadrupole_coupling_size_MHz": 2.58, "highest_NQR_line_MHz": 0.683}, "O13": {"Vzz_1e21_V_per_m2": 5.65, "asymmetry": 0.22, "isotope": "17O", "quadrupole_coupling_size_MHz": 3.5, "highest_NQR_line_MHz": 1.04}, "O14": {"Vzz_1e21_V_per_m2": 5.84, "asymmetry": 0.36, "isotope": "17O", "quadrupole_coupling_size_MHz": 3.61, "highest_NQR_line_MHz": 1.06}, "O15": {"Vzz_1e21_V_per_m2": 6.21, "asymmetry": 0.47, "isotope": "17O", "quadrupole_coupling_size_MHz": 3.84, "highest_NQR_line_MHz": 1.11}, "O16": {"Vzz_1e21_V_per_m2": -4.31, "asymmetry": 0.32, "isotope": "17O", "quadrupole_coupling_size_MHz": 2.67, "highest_NQR_line_MHz": 0.786}, "O17": {"Vzz_1e21_V_per_m2": 5.65, "asymmetry": 0.35, "isotope": "17O", "quadrupole_coupling_size_MHz": 3.5, "highest_NQR_line_MHz": 1.03}, "O18": {"Vzz_1e21_V_per_m2": 5.08, "asymmetry": 0.28, "isotope": "17O", "quadrupole_coupling_size_MHz": 3.14, "highest_NQR_line_MHz": 0.929}, "O19": {"Vzz_1e21_V_per_m2": 5.82, "asymmetry": 0.16, "isotope": "17O", "quadrupole_coupling_size_MHz": 3.6, "highest_NQR_line_MHz": 1.08}, "O20": {"Vzz_1e21_V_per_m2": -6.43, "asymmetry": 0.92, "isotope": "17O", "quadrupole_coupling_size_MHz": 3.98, "highest_NQR_line_MHz": 1.07}, "O21": {"Vzz_1e21_V_per_m2": -5.0, "asymmetry": 0.31, "isotope": "17O", "quadrupole_coupling_size_MHz": 3.1, "highest_NQR_line_MHz": 0.912}}}, "ground_state": {"method": "r²SCAN", "program": "dft", "energy_above_hull_meV_per_atom": 33, "magnetic_order": "antiferromagnetic"}, "notes_on_the_results": {"notes": ["Where the asymmetry is near 1, Vzz's sign and axis say little.", "The remaining notes are on the crystal's structure and ground state.", "The crystal's relaxation moved far from the starting structure.", "Without a U, the gap in r²SCAN of a compound with moments on an open d shell can be several times too narrow.", "The ground state leaves out spin–orbit coupling, which is strong on Ru, and can change or remove the moments, and with them the order and any gap."]}, "run_times": {"this_property": ["r²SCAN single point with electric field gradients (70 atoms, 120 k-points, spin-polarised): 19 min on 32 vCPUs (AMD EPYC)."]}}